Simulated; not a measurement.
{"formula": "Mg3IrPd2In3", "space_group": "P-62m", "property": "electric field gradients and quadrupole couplings", "method": {"name": "r²SCAN", "program": "dft", "known_error": "These runs use's own PAW data, which differ from the ground state's."}, "notes": ["The gradients are for atoms at rest. Vzz is the tensor's principal value of largest size. A coupling is the size of eQVzz/h, for the isotope's tabulated quadrupole moment Q (Stone, IAEA, INDC(NDS)-0833, 2021).", "Spin–orbit coupling is left out, which can move the gradients at and beside Ir and In. In our tests it moved some heavy elements' by next to nothing, and Bi's in Bi₂Se₃ by over half."], "caution": "Some of these results are doubtful; see the notes after them.", "structure": {"cell": {"a": 7.658, "c": 3.276}, "sites": [["Mg", "3f", 0.383, 0, 0], ["Ir", "1a", 0, 0, 0], ["Pd", "2d", "1/3", "2/3", 0.5], ["In", "3g", 0.7147, 0, 0.5]], "relaxed_in": "r²SCAN", "starting_structure": "a calculated one from the Alexandria database"}, "values": {"sites": {"Mg": {"Vzz_1e21_V_per_m2": 0.42, "asymmetry": 0.62, "isotope": "25Mg", "quadrupole_coupling_size_MHz": 2.01, "highest_NQR_line_MHz": 0.568}, "Ir": {"Vzz_1e21_V_per_m2": 14.6, "asymmetry": 0.0, "Vzz_axis": "along c", "isotope": "191Ir", "quadrupole_coupling_size_MHz": 288, "highest_NQR_line_MHz": 144}, "Pd": {"Vzz_1e21_V_per_m2": null}, "In": {"Vzz_1e21_V_per_m2": -12.2, "asymmetry": 0.29, "isotope": "115In", "quadrupole_coupling_size_MHz": 229, "highest_NQR_line_MHz": 37.8}}}, "ground_state": {"method": "r²SCAN", "program": "dft", "energy_above_hull_meV_per_atom": 57, "magnetic_order": "none"}, "notes_on_the_results": {"notes": ["In 10²¹ V/m², Vzz comes out as +0.26 (asymmetry 0.00) at Pd. That isn't given as a value, since it changes much with the k-points.", "By Löwdin's projections in the DFT code, Ir's d orbitals hold 8.34 electrons, and dxy + dx²−y² − (dxz + dyz)/2 − dz² is +0.19, with z along the axis of Vzz. These counts move charge from anions to cations, so they compare only between sites with like neighbours, and to about 0.03 electron. A positive imbalance makes Vzz more positive, but uneven p orbitals, which aren't counted, often outweigh it.", "The gradient at Ir is less sure than the known error says.", "At Mg and In, a coarser mesh of k-points may change the gradient by up to a quarter, or by 0.04 × 10²¹ V/m² where it is small."]}, "run_times": {"this_property": ["r²SCAN single point with electric field gradients (9 atoms, 3,025 k-points): 41 s on 4 vCPUs (Intel Xeon).", "r²SCAN single point with electric field gradients on a coarser k-mesh as a check (9 atoms, 1,539 k-points): 56 s on 4 vCPUs (Intel Xeon).", "r²SCAN single point (9 atoms, 735 k-points): 25 s on 4 vCPUs (AMD EPYC).", "Together these used 8.1 vCPU-minutes."]}}